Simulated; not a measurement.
{"subject": "A step of wet etching: the Si–O bond of Si(CH₃)–O at a corner of the cage Si₄O₆, whose other corners bear H, attacked in water by OH⁻, with 3 further water molecules", "context": "The cluster is a free molecule that stands for one site of a low-k organosilicate, with no lattice to hold it. The etchant is met in TMAH, KOH and ammonia baths. Clusters and etchants are crossed systematically, so this needn't be a workable etch, and one step's rate isn't a film's etch rate.", "cluster_smiles": "C[Si:1]12O[SiH]3O[SiH](O[SiH](O3)[O:2]1)O2", "etchant_smiles": "[OH-:3]", "numbered_atoms": "1 is the centre, 2 leaves it, and 3 or an atom like it attacks. Protons on N, O, S and halogens are free to move, so the names are of the starting forms.", "total_charge": -1, "method": {"search": "A learned potential (OrbMol-v2), with a correction for the solvent that we fitted to DFT, searched at random for the complexes, intermediates and saddles, with protons passing directly or by way of the other molecules. It kept only paths on which the named etchant breaks the named bond, though a water may bind the centre too, and which leave the cluster's other bonds whole. So an attack by another of the molecules, on another bond or on a capping group may be faster. Most of that search ran on a quicker network that we taught to copy the potential, which then refined the lowest. All structures are closed shells, so no path by way of radicals, or of the solid's own electrons and holes, was searched.", "structures_and_vibrations": "B3LYP-D4 in PySCF, in a C-PCM continuum of water with SMD's radii (but at least 2 Å for metals), then converged the lowest candidates, followed each saddle downhill to both its ends by relaxations in short steps, and gave the vibrations, by differences of its forces. Its basis is def2-SVP on H to F, and def2-TZVP on heavier atoms without the main groups' f functions, with diffuse functions on N, chalcogens and halogens. Every structure, vibration and energy here is from DFT or beyond. ", "energies": "Final energies are single points by PySCF, in the def2-TZVPD basis with density fitting, in SMD's continuum of water at 25 °C, with SMD18's radii for Br and I and at least 2 Å for each metal. Elements past Kr have def2's scalar-relativistic core potentials, and there is no other relativity, no spin–orbit coupling and no counterpoise correction. The second continuum is C-PCM, with 1.2 times the van der Waals radii (1.32 Å for H, and at least 2.4 Å for metals) and no surface tensions. The values in a vacuum are on the same structures. There most ions with two or more negative charges don't bind their last electrons, which only the basis holds in. CCSD(T) is a composite estimate of its basis limit in a vacuum, with ωB97M-V's solvation energy added: Hartree–Fock in quadruple zeta, MP2's correlation extrapolated from triple and quadruple zeta (both by PySCF), and Psi4's DLPNO-CCSD(T) less its local MP2 in triple zeta, with its normal cut-offs, but for a tight one on pairs and looser ones on triples. The bases are jun-cc-pV(n+d)Z for H, B to F and Al to Cl, cc-pwCVnZ for the d block, and aug-cc-pwCVnZ less its highest diffuse shell for the heavier p block, with core potentials from Cu on. The d block's outer cores and the heavier p block's d shells are correlated, and other cores are frozen. On 14 small reactions of ours, the local approximation was 0.014 eV (0.6% of their mean size) from canonical CCSD(T) on average, and at most 0.04 eV (3%), and bound every complex a little too weakly.", "charges_and_bond_orders": "Charges, Wiberg's bond orders (both in intrinsic atomic orbitals) and frontier levels are ωB97M-V's in SMD. Atoms are numbered by their lines in that point's own structure, and angles are in degrees.", "free_energies": "A free energy adds to each method's energy the zero-point and thermal terms of a rigid rotor and harmonic oscillator, with Grimme's free-rotor entropy for soft modes, at 1 mol/L. Each state is the lowest arrangement that was found for it, with no symmetry number or entropy of conformers, so values are for one bond. Changes of conformer and of hydrogen bonds, the moves of protons away from an intermediate's centre or within the reactants' and products' complexes, and a metal's uptake of water are all taken to be fast.", "barriers_and_rates": "The barrier is the largest rise in free energy along the path, from the separate reactants, their complex, or any intermediate that is reached before that rise's top. B3LYP-D4, with estimated thermal terms, judges which minima off the path are so reached. But where such a minimum seemed deep enough to raise the barrier, and its way in lay within about 30 kJ/mol of that top, ωB97M-V at 25 °C settles it for all methods. Every method's barrier is along the path that is lowest by ωB97M-V, which needn't be its own lowest. Rates are Eyring's, with no tunnelling or recrossing. The continuum is that of pure water at 25 °C at every temperature, which is a rough stand-in for a hot or concentrated bath, and its own entropy is counted in the energy. Bringing molecules together costs a gas's entropy here, so a barrier from the separate reactants probably grows too fast with temperature, by roughly 15 kJ/mol in 100 K, and these rates give no reliable activation energy."}, "known_errors": "These calculations missed their check against measurements, in every method. On 31 measured rates of molecules in water, ωB97M-V's barriers are 13 kJ/mol (17%) off on average, which is over a hundredfold in rate. It orders 49 of 53 clearly different pairs of molecules' rates rightly, but its differences are about as far off as the measured ones are large. Against 19 etch rates of Si, Ge and their compounds, each taken as one site's barrier, it's 27 kJ/mol (30%) off, and orders only 16 of 21 clear pairs rightly, so it doesn't predict selectivities. Its 22 activation energies are 30 kJ/mol (51%) too low on average. No molecule tested an oxidation, fluoride's attack on Si, or any bond of Si or Ge but Si–O, and nothing tested HfO₂, ZrO₂, a low-k film or any III–V compound but AlN. For Si–O bonds, ωB97M-V's barriers are 13 kJ/mol (19%) too high on average for four methylsiloxanes with H₃O⁺ and OH⁻, but 30 (30%) too low against six etch rates of silica. Water's own path also runs in such a bath, so a barrier above water's doesn't mean that this etchant slows the step. In our own tests, three new searches in place of the one, with an earlier and less thorough way of following them up, moved 102 barriers by 4 kJ/mol (6%) on average, 13 of them by over 10, and by at most 26. Converging and vibrating the structures again in a triple-zeta basis on every atom moved 21 smaller cases' barriers by 1.2 kJ/mol (1.4%) on average, and by at most 4. The forces leave out the grid's response. Adding it, on a finer grid, moved 34 structures' free energies by 0.3 kJ/mol on average (0.4% of a typical barrier), and by at most 3.", "separate_reactants": {"about": "The zero of every level is the cluster alone at 1 mol/L, and the etchant together with its waters at 1 mol/L, each in the continuum.", "cluster": {"centre": "Si2", "centre's_charge": 1.81, "centre's_neighbours": [{"atoms": "Si2–O10", "group": "O(Si), which leaves", "length_ang": 1.669, "bond_order": 0.7, "charge": -1.01, "hydrogen_bonds_accepted": 0}, {"atoms": "Si2–C1", "group": "CH₃", "length_ang": 1.817, "bond_order": 0.87, "charge": -0.92, "angle_from_the_leaving_atom": 115}, {"atoms": "Si2–O3", "group": "O(Si)", "length_ang": 1.669, "bond_order": 0.7, "charge": -1.01, "hydrogen_bonds_accepted": 0, "angle_from_the_leaving_atom": 104}, {"atoms": "Si2–O11", "group": "O(Si)", "length_ang": 1.669, "bond_order": 0.7, "charge": -1.01, "hydrogen_bonds_accepted": 0, "angle_from_the_leaving_atom": 104}], "highest_filled_eV": -11.878, "lowest_empty_eV": 0.88}, "etchant_with_its_waters": {"molecules": "OH⁻ + 3 H₂O", "highest_filled_eV": -9.85}}, "mechanism": "associative: the centre takes a new group, and the bond breaks afterwards", "lowest_path_found": [{"point": "the reactants' complex", "molecules": "Si₄CH₆O₆ + OH⁻ + 3 H₂O", "free_energy_at_25_C_kJ_per_mol": {"ωB97M-V": 39.6, "PBE0-D3(BJ)": 37.0, "r²SCAN-D4": 37.3, "LC-ωPBE-D3(BJ)": 41.2, "ωB97M-V in C-PCM": 43.4}, "energy_without_thermal_terms_by_ωB97M-V_kJ_per_mol": -25.8, "centre": "Si2", "centre's_charge": 1.8, "centre's_neighbours": [{"atoms": "Si2–O10", "group": "O(Si), which leaves", "length_ang": 1.672, "bond_order": 0.69, "charge": -1.0, "hydrogen_bonds_accepted": 1}, {"atoms": "Si2–C1", "group": "CH₃", "length_ang": 1.815, "bond_order": 0.88, "charge": -0.92, "angle_from_the_leaving_atom": 114}, {"atoms": "Si2–O3", "group": "O(Si)", "length_ang": 1.672, "bond_order": 0.69, "charge": -1.0, "hydrogen_bonds_accepted": 1, "angle_from_the_leaving_atom": 103}, {"atoms": "Si2–O11", "group": "O(Si)", "length_ang": 1.665, "bond_order": 0.71, "charge": -1.0, "hydrogen_bonds_accepted": 0, "angle_from_the_leaving_atom": 104}]}, {"point": "saddle 1", "what": "Between the two ends of its descents, Si2–O12 forms.", "unstable_mode_per_cm": "110i", "that_mode_mostly_changes": ["Si2–O12"], "free_energy_at_25_C_kJ_per_mol": {"ωB97M-V": 51.5, "PBE0-D3(BJ)": 55.3, "r²SCAN-D4": 47.9, "LC-ωPBE-D3(BJ)": 57.4, "ωB97M-V in C-PCM": 53.2}, "energy_without_thermal_terms_by_ωB97M-V_kJ_per_mol": -14.1, "centre": "Si2", "centre's_charge": 1.78, "centre's_neighbours": [{"atoms": "Si2–O10", "group": "O(Si), which leaves", "length_ang": 1.696, "bond_order": 0.66, "charge": -1.02, "hydrogen_bonds_accepted": 0}, {"atoms": "Si2–C1", "group": "CH₃", "length_ang": 1.827, "bond_order": 0.87, "charge": -0.9, "angle_from_the_leaving_atom": 108}, {"atoms": "Si2–O3", "group": "O(Si)", "length_ang": 1.671, "bond_order": 0.69, "charge": -1.0, "hydrogen_bonds_accepted": 0, "angle_from_the_leaving_atom": 101}, {"atoms": "Si2–O11", "group": "O(Si)", "length_ang": 1.669, "bond_order": 0.69, "charge": -1.0, "hydrogen_bonds_accepted": 0, "angle_from_the_leaving_atom": 101}, {"atoms": "Si2–O12", "group": "OH", "length_ang": 2.862, "bond_order": 0.08, "charge": -0.95, "hydrogen_bonds_accepted": 2, "angle_from_the_leaving_atom": 174}]}, {"point": "intermediate 1", "what": "an adduct", "molecules": "Si₄CH₇O₇⁻ + 3 H₂O", "free_energy_at_25_C_kJ_per_mol": {"ωB97M-V": 2.7, "PBE0-D3(BJ)": 11.5, "r²SCAN-D4": 5.5, "LC-ωPBE-D3(BJ)": 10.5, "ωB97M-V in C-PCM": 1.3}, "energy_without_thermal_terms_by_ωB97M-V_kJ_per_mol": -75.4, "centre": "Si2", "centre's_charge": 1.73, "centre's_neighbours": [{"atoms": "Si2–O10", "group": "O(Si), which leaves", "length_ang": 1.953, "bond_order": 0.41, "charge": -1.03, "hydrogen_bonds_accepted": 1}, {"atoms": "Si2–C1", "group": "CH₃", "length_ang": 1.871, "bond_order": 0.81, "charge": -0.89, "angle_from_the_leaving_atom": 86}, {"atoms": "Si2–O3", "group": "O(Si)", "length_ang": 1.7, "bond_order": 0.66, "charge": -1.01, "hydrogen_bonds_accepted": 0, "angle_from_the_leaving_atom": 91}, {"atoms": "Si2–O11", "group": "O(Si)", "length_ang": 1.736, "bond_order": 0.61, "charge": -1.0, "hydrogen_bonds_accepted": 1, "angle_from_the_leaving_atom": 87}, {"atoms": "Si2–O13", "group": "OH", "length_ang": 1.756, "bond_order": 0.58, "charge": -0.9, "hydrogen_bonds_accepted": 1, "angle_from_the_leaving_atom": 173}]}, {"point": "saddle 2", "what": "Between the two ends of its descents, Si2–O10 breaks.", "unstable_mode_per_cm": "133i", "that_mode_mostly_changes": ["Si2–O10"], "free_energy_at_25_C_kJ_per_mol": {"ωB97M-V": 5.0, "PBE0-D3(BJ)": 14.1, "r²SCAN-D4": 7.8, "LC-ωPBE-D3(BJ)": 13.7, "ωB97M-V in C-PCM": 5.0}, "energy_without_thermal_terms_by_ωB97M-V_kJ_per_mol": -73.6, "centre": "Si2", "centre's_charge": 1.74, "centre's_neighbours": [{"atoms": "Si2–O10", "group": "O(Si), which leaves", "length_ang": 2.112, "bond_order": 0.32, "charge": -1.05, "hydrogen_bonds_accepted": 1}, {"atoms": "Si2–C1", "group": "CH₃", "length_ang": 1.862, "bond_order": 0.83, "charge": -0.89, "angle_from_the_leaving_atom": 83}, {"atoms": "Si2–O3", "group": "O(Si)", "length_ang": 1.687, "bond_order": 0.68, "charge": -1.0, "hydrogen_bonds_accepted": 0, "angle_from_the_leaving_atom": 89}, {"atoms": "Si2–O11", "group": "O(Si)", "length_ang": 1.715, "bond_order": 0.63, "charge": -0.99, "hydrogen_bonds_accepted": 1, "angle_from_the_leaving_atom": 85}, {"atoms": "Si2–O15", "group": "OH", "length_ang": 1.734, "bond_order": 0.61, "charge": -0.9, "hydrogen_bonds_accepted": 1, "angle_from_the_leaving_atom": 173}]}, {"point": "the products' complex", "molecules": "Si₄CH₇O₇⁻ + 3 H₂O", "free_energy_at_25_C_kJ_per_mol": {"ωB97M-V": -78.6, "PBE0-D3(BJ)": -82.6, "r²SCAN-D4": -89.2, "LC-ωPBE-D3(BJ)": -74.5, "ωB97M-V in C-PCM": -82.5}, "energy_without_thermal_terms_by_ωB97M-V_kJ_per_mol": -149.6, "centre": "Si2", "centre's_charge": 1.83, "centre's_neighbours": [{"atoms": "Si2–O10", "group": "O(Si), which leaves", "length_ang": 4.514, "bond_order": 0, "charge": -1.08, "hydrogen_bonds_accepted": 2}, {"atoms": "Si2–C1", "group": "CH₃", "length_ang": 1.834, "bond_order": 0.82, "charge": -0.93}, {"atoms": "Si2–O3", "group": "O(Si)", "length_ang": 1.664, "bond_order": 0.69, "charge": -1.02, "hydrogen_bonds_accepted": 0}, {"atoms": "Si2–O11", "group": "O(Si)", "length_ang": 1.662, "bond_order": 0.7, "charge": -1.01, "hydrogen_bonds_accepted": 0}, {"atoms": "Si2–O13", "group": "OH", "length_ang": 1.63, "bond_order": 0.79, "charge": -0.91, "hydrogen_bonds_accepted": 1}]}], "barrier": {"at_25_C_kJ_per_mol": {"ωB97M-V": 51.5, "PBE0-D3(BJ)": 55.3, "r²SCAN-D4": 47.9, "LC-ωPBE-D3(BJ)": 57.4, "ωB97M-V in C-PCM": 53.2}, "range_over_the_methods_kJ_per_mol": 9.5, "that_range_as_percent_of_ωB97M-V's_barrier": 18, "by_ωB97M-V_it_runs": "from the separate reactants to saddle 1", "its_parts_by_ωB97M-V_kJ_per_mol": {"energy_in_a_vacuum": -54.9, "the_continuum": 40.8, "zero_point_energy": 8.2, "thermal_enthalpy": -1.9, "minus_T_times_entropy": 59.3}, "the_same_rise_by_the_structures'_B3LYP-D4_kJ_per_mol": 48.5}, "rates": [{"celsius": 25, "barrier_by_ωB97M-V_kJ_per_mol": 51.5, "log10_of_the_rate_per_second_with_1_mol_per_L_of_etchant": {"ωB97M-V": 3.8, "PBE0-D3(BJ)": 3.1, "r²SCAN-D4": 4.4, "LC-ωPBE-D3(BJ)": 2.7, "ωB97M-V in C-PCM": 3.5}, "log10_of_the_dilute_rate_constant_from_the_separate_reactants_by_ωB97M-V_L_per_mol_s": 3.8}, {"celsius": 80, "barrier_by_ωB97M-V_kJ_per_mol": 62.4, "log10_of_the_rate_per_second_with_1_mol_per_L_of_etchant": {"ωB97M-V": 3.6, "PBE0-D3(BJ)": 3.1, "r²SCAN-D4": 4.2, "LC-ωPBE-D3(BJ)": 2.8, "ωB97M-V in C-PCM": 3.4}}], "another_path": {"mechanism": "direct: no adduct of the new group was found to lie on the path", "points": ["the reactants' complex", {"point": "saddle 3", "what": "Between the two ends of its descents, Si2–O12 forms, Si2–O10 breaks and H23 moves from O12 to O13.", "unstable_mode_per_cm": "94i", "that_mode_mostly_changes": ["Si2–O12"], "free_energy_at_25_C_kJ_per_mol": {"ωB97M-V": 66.3, "PBE0-D3(BJ)": 71.5, "r²SCAN-D4": 67.6, "LC-ωPBE-D3(BJ)": 71.8, "ωB97M-V in C-PCM": 72.5}, "energy_without_thermal_terms_by_ωB97M-V_kJ_per_mol": 6.8, "centre": "Si2", "centre's_charge": 1.77, "centre's_neighbours": [{"atoms": "Si2–O10", "group": "O(Si), which leaves", "length_ang": 1.726, "bond_order": 0.61, "charge": -1.0, "hydrogen_bonds_accepted": 1}, {"atoms": "Si2–C1", "group": "CH₃", "length_ang": 1.833, "bond_order": 0.87, "charge": -0.89, "angle_from_the_leaving_atom": 104}, {"atoms": "Si2–O3", "group": "O(Si)", "length_ang": 1.672, "bond_order": 0.69, "charge": -1.0, "hydrogen_bonds_accepted": 0, "angle_from_the_leaving_atom": 98}, {"atoms": "Si2–O11", "group": "O(Si)", "length_ang": 1.674, "bond_order": 0.69, "charge": -1.0, "hydrogen_bonds_accepted": 0, "angle_from_the_leaving_atom": 99}, {"atoms": "Si2–O12", "group": "OH₂", "length_ang": 2.492, "bond_order": 0.15, "charge": -0.82, "hydrogen_bonds_accepted": 0, "angle_from_the_leaving_atom": 177}], "other_changing_bonds": [{"atoms": "O12–H23", "length_ang": 1.043, "bond_order": 0.63}, {"atoms": "O13–H23", "length_ang": 1.502, "bond_order": 0.23}], "other_imaginary_modes_counted_as_real_per_cm": ["7i"]}, "the products' complex"], "barrier_at_25_C_kJ_per_mol": {"ωB97M-V": 66.3, "PBE0-D3(BJ)": 71.5, "r²SCAN-D4": 67.6, "LC-ωPBE-D3(BJ)": 71.8, "ωB97M-V in C-PCM": 72.5}}, "net_reaction": {"about": "That bond's reaction with the neutral reagent, between separate molecules in the continuum with no explicit water, each at 1 mol/L but for water, which is pure. Against eight measured equilibria, ωB97M-V's net reactions are 28 kJ/mol (109%) too favourable for the four in which HF replaces a borate's OH, and 6 (47%) off on average for the rest.", "smiles": "C[Si]12O[SiH]3O[SiH](O[SiH](O3)O1)O2 + O >> C[Si]1(O)O[SiH]2O[SiH](O)O[SiH](O2)O1", "free_energy_at_25_C_kJ_per_mol": {"ωB97M-V": -39.7, "PBE0-D3(BJ)": -44.0, "r²SCAN-D4": -46.8, "LC-ωPBE-D3(BJ)": -39.4, "CCSD(T)": -42.1, "ωB97M-V in C-PCM": -39.2}, "energy_without_thermal_terms_by_ωB97M-V_kJ_per_mol": -65.3}, "other_saddles_or_held_points": {"about": "These are the structures' own B3LYP-D4 energies, with no thermal terms, above the reactants' complex. None is on the paths above.", "list": [{"between": ["intermediate 1", "an adduct"], "is_a_saddle": true, "energy_kJ_per_mol": 22.5, "changing_bonds_ang": ["O–H 1.27", "O–H 1.03", "O–H 1.52", "O–H 1.17"]}, {"between": ["the reactants' complex", "an adduct"], "is_a_saddle": true, "energy_kJ_per_mol": 23.3, "changing_bonds_ang": ["Si–O 2.33"]}]}, "starts_in_the_search": 9147, "series": ["SiR with three bridges to the cage Si₄O₆, in which what changes is the group R on the centre", "Si(CH₃)–O at a corner of the cage Si₄O₆, whose other corners bear H with each etchant"], "structures_ang": {"the separate cluster": ["C -1.206 2.587 0.229", "Si -0.441 0.945 0.084", "O -0.350 0.351 -1.473", "Si 0.327 -1.135 -1.731", "O 1.835 -1.046 -1.043", "Si 1.935 -0.588 0.550", "O 0.963 -1.664 1.360", "Si -0.617 -1.805 0.868", "O -0.523 -2.171 -0.749", "O -1.221 -0.267 0.925", "O 1.133 0.857 0.632", "H -1.220 2.907 1.283", "H -2.241 2.558 -0.146", "H -0.637 3.324 -0.358", "H 0.347 -1.543 -3.128", "H 3.298 -0.538 1.058", "H -1.383 -2.772 1.640"], "the reactants' complex": ["C 1.440 2.155 1.337", "Si 1.411 0.466 0.674", "O 0.258 -0.528 1.365", "Si 0.116 -2.092 0.840", "O 1.634 -2.736 1.000", "Si 2.900 -1.949 0.269", "O 2.455 -1.838 -1.328", "Si 1.008 -1.116 -1.688", "O -0.120 -1.961 -0.802", "O 1.077 0.371 -0.961", "O 2.824 -0.398 0.840", "O -2.918 -1.168 -1.548", "O -2.859 1.237 -0.506", "O -0.901 2.414 -1.790", "O -2.235 0.926 2.020", "H 2.212 2.752 0.827", "H 0.461 2.633 1.181", "H 1.658 2.137 2.416", "H -0.924 -2.851 1.516", "H 4.188 -2.595 0.474", "H 0.709 -1.066 -3.110", "H -2.040 -1.528 -1.344", "H -3.707 1.690 -0.624", "H -2.910 -0.234 -1.149", "H -1.676 1.980 -1.299", "H -0.156 1.813 -1.627", "H -1.406 0.423 1.969", "H -2.499 1.061 1.048"], "saddle 1": ["C 1.280 0.608 2.441", "Si 1.241 0.266 0.647", "O 1.104 1.549 -0.414", "Si 1.234 1.288 -2.035", "O 0.145 0.072 -2.365", "Si 0.294 -1.358 -1.522", "O 1.860 -1.841 -1.789", "Si 3.059 -0.769 -1.366", "O 2.724 0.595 -2.259", "O 2.753 -0.356 0.195", "O 0.232 -0.929 0.064", "O -1.423 1.184 1.144", "O -2.551 0.954 -1.128", "O -3.394 -1.538 -0.158", "O -2.224 -0.919 2.315", "H 2.288 0.408 2.836", "H 0.556 -0.029 2.968", "H 1.018 1.657 2.638", "H 1.022 2.478 -2.846", "H -0.688 -2.358 -1.914", "H 4.399 -1.289 -1.601", "H -2.076 1.110 -0.217", "H -1.837 0.817 -1.769", "H -1.560 2.011 1.626", "H -3.005 -1.435 0.741", "H -3.143 -0.695 -0.602", "H -1.431 -1.448 2.484", "H -1.875 -0.034 1.886"], "intermediate 1": ["C 0.588 0.765 -2.087", "Si -0.284 0.761 -0.433", "O -1.822 1.461 -0.236", "Si -3.012 0.846 0.697", "O -2.285 0.398 2.127", "Si -1.046 -0.711 2.051", "O -1.702 -2.023 1.282", "Si -2.275 -1.688 -0.257", "O -3.500 -0.578 0.007", "O -1.091 -0.917 -1.025", "O 0.076 -0.060 1.054", "O 1.183 -2.621 -1.110", "O 0.620 2.169 0.099", "O 2.715 -0.975 0.693", "O 3.293 1.652 -0.150", "H -0.120 0.534 -2.895", "H 1.082 1.724 -2.297", "H 1.356 -0.025 -2.100", "H -4.122 1.770 0.910", "H -0.521 -1.045 3.371", "H -2.798 -2.898 -0.892", "H 1.819 -2.116 -0.563", "H 0.456 2.405 1.023", "H 0.384 -2.049 -1.125", "H 3.072 -0.120 0.360", "H 1.821 -0.722 1.002", "H 2.342 1.917 -0.040", "H 3.773 2.145 0.533"], "saddle 2": ["C 1.528 0.000 1.636", "Si -0.143 -0.313 0.876", "O -1.563 -0.003 1.733", "Si -2.923 0.671 1.124", "O -3.140 -0.037 -0.367", "Si -1.918 0.138 -1.483", "O -1.700 1.768 -1.626", "Si -1.278 2.540 -0.193", "O -2.601 2.259 0.803", "O -0.031 1.746 0.417", "O -0.580 -0.490 -0.773", "O 2.218 -2.992 -0.056", "O 1.853 -1.075 -2.085", "O 2.071 1.743 -1.414", "O -0.068 -2.023 1.145", "H 1.490 0.880 2.293", "H 1.880 -0.870 2.208", "H 2.263 0.217 0.847", "H -4.085 0.502 1.990", "H -2.235 -0.499 -2.757", "H -1.128 3.979 -0.428", "H 2.945 -2.834 0.564", "H 0.929 -0.906 -1.812", "H 2.147 -1.744 -1.426", "H 2.140 0.799 -1.664", "H 1.337 1.761 -0.753", "H 1.405 -2.698 0.428", "H -0.812 -2.519 0.773"], "saddle 3": ["C 2.459 0.961 0.714", "Si 0.818 0.194 0.439", "O 0.486 -0.744 -0.905", "Si -0.889 -1.642 -0.984", "O -2.126 -0.600 -0.583", "Si -2.033 0.211 0.869", "O -1.859 -0.988 2.002", "Si -0.571 -2.019 1.797", "O -0.809 -2.694 0.297", "O 0.744 -1.046 1.637", "O -0.594 1.005 0.832", "O 0.837 1.926 -1.352", "O -0.462 1.296 -3.447", "O 2.847 -1.607 3.429", "O -2.989 0.957 -2.939", "H 2.951 0.503 1.584", "H 3.095 0.820 -0.172", "H 2.355 2.042 0.884", "H -1.095 -2.304 -2.264", "H -3.180 1.075 1.111", "H -0.461 -3.011 2.859", "H 0.414 2.721 -0.997", "H 0.290 1.684 -2.207", "H -0.313 1.957 -4.137", "H 2.143 -1.359 2.794", "H 2.893 -0.859 4.044", "H -2.946 0.408 -2.139", "H -2.005 1.115 -3.164"]}, "run_times": ["search by a learned potential (OrbMol-v2) plus a model of solvation (28 atoms): 762 s on 32 vCPUs (Intel Xeon).", "convergence of saddles, with the descents to their ends, by B3LYP-D4 in C-PCM water, in PySCF, 5 runs (28 atoms): 684 to 1,548 s each on 16 vCPUs (AMD EPYC, Intel Xeon).", "relaxation of the lowest candidates by B3LYP-D4 in C-PCM water, in PySCF, 4 runs (28 atoms): 64 to 756 s each on 16 vCPUs (AMD EPYC, Intel Xeon).", "vibrations by B3LYP-D4 in C-PCM water, in PySCF, 6 runs (28 atoms): 719 to 1,101 s each on 32 vCPUs (AMD EPYC).", "def2-TZVPD single points in PySCF, in four functionals in SMD water, and in ωB97M-V also in C-PCM and a vacuum, 8 runs (28 atoms): 688 to 1,093 s each on 8 vCPUs (AMD EPYC, Intel Xeon).", "search by a learned potential (OrbMol-v2) plus a model of solvation, 3 runs (11 to 20 atoms): 68 to 298 s each on 16 vCPUs (AMD EPYC).", "relaxation of the lowest candidates by B3LYP-D4 in C-PCM water, in PySCF, 2 runs (17 to 20 atoms): 97 to 283 s each on 8 vCPUs (AMD EPYC).", "vibrations by B3LYP-D4 in C-PCM water, in PySCF, 2 runs (17 to 20 atoms): 527 to 557 s each on 16 vCPUs (AMD EPYC, Intel Xeon).", "relaxation of the lowest candidates by B3LYP-D4 in C-PCM water, in PySCF, 2 runs (3 to 11 atoms): 17 to 108 s each on 4 vCPUs (AMD EPYC).", "vibrations by B3LYP-D4 in C-PCM water, in PySCF, 2 runs (3 to 11 atoms): 7 to 101 s each on 4 vCPUs (AMD EPYC).", "search by a learned potential (OrbMol-v2) plus a model of solvation (3 atoms): 10 s on 4 vCPUs (AMD EPYC).", "def2-TZVPD single points in PySCF, in four functionals in SMD water, and in ωB97M-V also in C-PCM and a vacuum, 4 runs (3 to 20 atoms): 18 to 946 s each on 4 vCPUs (AMD EPYC)."]}